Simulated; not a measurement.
{"formula": "La5Al2Sb", "space_group": "I4/mcm", "property": "Bader charges", "method": {"name": "r²SCAN, with Bader's analysis of the density", "program": "our DFT code", "known_error": "In our tests on over 100 crystals, our DFT code's and VASP's mean charges of an element differed by 0.01 e in the median, and by about 0.3 e at most, in perchlorates, where our DFT code's match a calculation with all the electrons."}, "notes": ["A Bader charge is not an oxidation state: in a salt it's usually smaller, and in an alloy it also counts how the atoms share the space.", "Our own script averages the atoms' charges, and gives any maximum of the density on a bond between two like atoms of a non-metal or metalloid to those atoms.", "Electrons between the atoms, as in an electride, count as an atom's unless the density has a maximum there.", "The values leave out spin–orbit coupling.", "The remaining notes are on the crystal's structure and ground state.", "r²SCAN can give a metal moments that are too large, or that the real one lacks, and can choose the wrong order."], "values": {"mean_charges_e": {"La": 0.97, "Al": -1.5, "Sb": -1.84}, "mean_basin_volumes_Å3": {"La": 28.9, "Al": 33.2, "Sb": 41.8}}, "structure": {"cell": {"a": 8.464, "c": 14.126}, "sites": [["La", "4c", 0, 0, 0], ["La", "16l", 0.1726, 0.6726, 0.1485], ["Al", "8h", 0.384, 0.884, 0], ["Sb", "4a", 0, 0, 0.25]], "relaxed_in": "r²SCAN", "starting_structure": "a calculated one from the Alexandria database"}, "ground_state": {"method": "r²SCAN", "program": "our DFT code", "energy_above_hull_meV_per_atom": 27, "magnetic_order": "ferromagnetic"}, "run_times": {"this_property": ["Our DFT code, r²SCAN single point with Bader charges (16 atoms, 200 k-points, spin-polarised): 67 s on 16 vCPUs (AMD EPYC)."]}}